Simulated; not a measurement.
{"formula": "TiTa2W3", "space_group": "P4/mmm", "property": "relaxed structure and formation energy", "method": {"name": "r²SCAN", "program": "dft", "known_error": "On alloys and other crystals with few anions or none in our tests, it missed measured formation enthalpies by 0.05 eV per atom and volumes by 1.5% on average. Its competing phases and elements may have used any of our builds. Put on one zero, their energies agreed within 0.13 meV per atom in nine of ten, but about one magnetic run in fifty ended in another state."}, "notes": ["A learned potential took the relaxation's first steps, and DFT finished it. No distortion of lower symmetry was looked for, except any that an order of spins or orbitals brings, so the crystal may be unstable against one.", "The values with spin–orbit coupling rest on a further run, with no atom moved. All the others leave it out.", "The hull is built from a list of measured and predicted phases of these elements, in the same method. Most of those were relaxed by a learned potential and then loosely by DFT, which in a few left the potential's cell as it was.", "In our tests the cohesive energies of 22 transition metals missed by 0.4 eV per atom on average, and a compound carries its elements' errors in proportion.", "The states at the Fermi level are averaged over about 0.1 eV.", "A label such as W1 counts that element's sites, in the structure's order.", "The formation energy is relative to ω-Ti (lower in r²SCAN than its usual form), bcc Ta and bcc W.", "Our list of phases has no other structure of this formula, so none was compared."], "values": {"formation_energy_eV_per_atom": -0.014, "energy_above_hull_meV_per_atom": 84, "cohesive_energy_eV_per_atom": 7.43, "band_gap_eV": 0.0, "states_at_fermi_level_per_eV_per_atom": 1.05, "unenhanced_sommerfeld_coefficient_mJ_per_K2_per_mol_of_atoms": 2.47, "density_g_per_cm3": 16.1, "volume_Å3_per_atom": 16.52, "magnetic_order": "none", "formation_energy_with_spin_orbit_eV_per_atom": -0.011, "band_gap_with_spin_orbit_eV": 0.0, "states_at_fermi_level_with_spin_orbit_per_eV_per_atom": 1.06, "dimensions_of_bonding": 3, "is_polar": false, "nearest_neighbours_Å": {"Ti–W": 2.77, "Ta–W": 2.78}, "neighbours": {"Ti": "8 W at 2.77 Å, 2 Ta at 3.17 Å and 4 Ti at 3.22 Å", "Ta": "8 W (4 at 2.78 and 4 at 2.79 Å), 1 Ti at 3.17 Å and 5 Ta (4 at 3.22 and 1 at 3.24 Å)", "W1": "8 Ta at 2.79 Å and 6 W at 3.22 Å", "W2": "4 Ti at 2.77 Å, 4 Ta at 2.78 Å and 6 W (1 at 3.15 and 5 at 3.22 Å)"}, "lowest_mixture_of_other_formulas": [{"formula": "Ta2W3", "space_group": "I4/mmm", "share_of_atoms": 0.833, "formation_energy_eV_per_atom": -0.117, "structure_is_from": "our own calculations"}, {"formula": "Ti", "share_of_atoms": 0.167}], "energy_above_that_mixture_meV_per_atom": 84}, "structure": {"cell": {"a": 3.216, "c": 9.582}, "sites": [["Ti", "1a", 0, 0, 0], ["Ta", "2g", 0, 0, 0.3309], ["W", "1d", 0.5, 0.5, 0.5], ["W", "2h", 0.5, 0.5, 0.1644]], "relaxed_in": "r²SCAN", "before_relaxation": {"source": "a calculated one from the Alexandria database", "space_group": "P4/mmm", "cell": {"a": 3.226, "c": 9.635}, "sites": [["Ti", "1a", 0, 0, 0], ["Ta", "2g", 0, 0, 0.3308], ["W", "1d", 0.5, 0.5, 0.5], ["W", "2h", 0.5, 0.5, 0.1634]]}}, "notes_on_the_results": {"notes": ["No lower state came from starting with parallel or opposed spins."]}, "run_times": {"relaxation_and_ground_state": ["The learned potential PET-MAD, first guess at the structure, which DFT may not use (6 atoms): 13 s on 4 vCPUs (Intel Xeon).", "r²SCAN single point, 22 runs: from 7 s (6 atoms, 324 k-points, light settings) to 31 s (12 atoms, 200 k-points, spin-polarised, light settings) on 4 vCPUs (AMD EPYC), summing to 4.9 min.", "r²SCAN relaxation (6 atoms, 384 k-points, 6 steps): 17 s on 4 vCPUs (AMD EPYC).", "r²SCAN relaxation (6 atoms, 864 k-points, 4 steps): 9 s on 16 vCPUs (AMD EPYC).", "r²SCAN single point with band energies (6 atoms, 432 k-points, bands at 211 k-points): 14 s on 4 vCPUs (AMD EPYC).", "r²SCAN single point with density of states (6 atoms, 243 k-points, 1,944-point k-mesh for the density of states): 16 s on 4 vCPUs (AMD EPYC).", "r²SCAN+SOC single point with density of states (6 atoms, 243 k-points, 1,944-point k-mesh for the density of states): 16 s on 16 vCPUs (AMD EPYC).", "Together these used 30 vCPU-minutes."]}}